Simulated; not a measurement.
{"material": "amorphous SiO₂/largely crystalline HfO₂ with an oxide layer of 75% Sn and 25% Na", "family": "dipole layers between amorphous silica and largely crystalline hafnia", "design": {"dopant": "Na", "codopant": "Sn", "share": 75}, "added_cations_1e14_per_cm2": {"Na": 1.81, "Sn": 5.44}, "method": "Learned potentials made this structure. NEP89 quenched the two films, and PET-MAD relaxed them, and then, with every mass set to 25 u, melted the middle of the stack at 5000 K, held it at 3200 K for 4.5 ps, cooled it to 1400 K in 9 ps and then to 100 K, and relaxed it. r²SCAN at 500 eV (PAW, Γ point, dipole correction) then relaxed it for up to 12 steps, towards 0.12 eV/Å. Atoms tagged 0 stayed where the potentials put them, and those tagged 2 moved as one body. The undoped stacks' and crystalline oxides' values were calculated beforehand in the DFT code, with the same PAW files. A threshold shift is the vacuum step of a blank, which is the same stack with a layer of HfO₂, less this stack's.", "check_against_measurements": "This method missed its check: for six elements, differences between mean shifts were 0.32 V off, where 0.25 was allowed and predicting no change gives 0.44. That supports a large change's direction, and not its size. The other quantities are unchecked. No measured shift was compared for Na. No measured shift was compared for Sn.", "limits": "There is no silicon channel, gate metal or fixed charge, and the layer was put at the interface by hand. The potentials have no explicit long-range electrostatics. PET-MAD's energies favour large dipoles more than r²SCAN's do, so it probably exaggerates differences between layers. The slab's free faces can set its gap. The melt's height is fixed by an assumed volume for each oxide, which the added thickness mostly repeats.", "note": "This is one small glass. Its step scatters from glass to glass by 0.6 to 1.2 V, depending on the layer, so only the mean of many is a prediction. A state's shares are as the DFT code divides it among the atoms, and another division would give other shares.", "zero_of_the_shifts": "The blank only adds HfO₂ to HfO₂, which should shift nothing, yet its vacuum step lies 0.26 ± 0.05 V from that of the stack with no layer, for an unknown cause. So the zero of these shifts is unsure by about that much, and those from the blank were mostly more negative than the measured ones.", "threshold_shift_of_all_cells_V": {"mean": -0.454, "standard_error": 0.077, "cells": 123, "mean_from_the_stack_with_no_layer": -0.196}, "r2SCAN": {"vacuum_step_hafnia_less_silica_eV": -0.296, "slab_gap_eV": 2.941, "highest_filled_state_shares": {"Si": 0.0, "O": 0.95, "Hf": 0.05, "Sn": 0.0, "Na": 0.0}, "lowest_empty_state_shares": {"Si": 0.03, "O": 0.57, "Hf": 0.04, "Sn": 0.35, "Na": 0.01}, "threshold_shift_V": -1.786, "largest_force_left_eV_per_angstrom": 1.492, "dopants": {"Na": {"effective_coordination_number": 4.42, "oxygen_bond_angstrom": 2.429, "share_of_its_oxygens_on_Si": 0.67, "share_of_its_oxygens_on_Hf": 0.44}, "Sn": {"effective_coordination_number": 5.38, "oxygen_bond_angstrom": 2.055, "share_of_its_oxygens_on_Si": 0.19, "share_of_its_oxygens_on_Hf": 0.81}}, "Si_O_Si_bridges": 44, "oxygens_on_one_Si": 8, "O_O_bonds": 0}, "structure_from_the_learned_potentials": {"cell_angstrom": [10.5, 10.5, 29.0], "elements": "Si Si Si O O Si O Si O O O O O Si O Si O Si O O O Si O O Si O O O O O Si Si Si O Si Si O Si O O O O Si O Si O O O O O Si Si O O O Si Si O O O Si O O Si O O O O O O O O Hf O O O Hf O O O O O O O O O O O Hf Hf O O O O Hf O Hf Hf Hf Hf Hf O O O O Hf O Hf O Hf Hf O O O O Hf O O Hf O Hf Hf Hf O O Hf Hf O Hf Hf O O O O Hf O O O O O O O O O O Sn Na Na Sn O O O O Sn O Sn O Sn O O O O Sn O O", "tags": "100000100111101010100010000011111100110000011010001111111110111101101000122212212212222111111221112121211212122211211122211221112212212111221221111111111111111111111", "positions_angstrom": [[5.104, 8.948, 12.296], [4.351, 6.326, 8.915], [2.448, 8.462, 8.066], [2.838, 4.144, 6.226], [7.627, 9.33, 5.368], [5.653, 1.527, 7.815], [5.286, 0.621, 9.097], [7.677, 0.293, 6.062], [6.146, 0.677, 6.496], [2.36, 8.282, 14.198], [6.417, 5.31, 14.683], [4.021, 6.142, 10.5], [2.218, 6.584, 12.345], [7.079, 5.138, 6.168], [8.939, 10.394, 12.019], [1.261, 4.443, 6.476], [0.982, 2.516, 9.922], [0.442, 7.311, 6.416], [4.411, 9.177, 10.809], [1.574, 8.473, 6.682], [0.241, 3.421, 5.674], [9.214, 2.897, 5.991], [1.803, 4.905, 10.412], [8.537, 1.519, 5.332], [8.112, 7.9, 5.998], [5.745, 7.101, 8.756], [7.882, 7.853, 7.619], [10.353, 6.924, 7.867], [9.729, 4.5, 10.344], [0.716, 0.151, 10.961], [10.456, 7.799, 9.308], [9.645, 10.428, 10.571], [9.136, 5.89, 11.031], [10.332, 6.949, 10.676], [7.291, 6.694, 8.608], [4.309, 4.074, 6.904], [6.712, 9.18, 12.234], [7.605, 10.361, 12.916], [3.362, 9.729, 8.414], [4.557, 2.524, 7.217], [8.149, 4.062, 5.607], [8.451, 0.153, 7.48], [8.473, 1.536, 8.349], [9.531, 9.115, 9.62], [4.052, 10.347, 9.731], [7.405, 5.312, 7.76], [1.477, 8.36, 9.361], [3.285, 7.091, 7.98], [7.002, 2.208, 8.418], [9.685, 7.836, 5.564], [5.217, 0.965, 13.822], [2.892, 5.437, 11.436], [7.928, 6.449, 10.064], [4.808, 7.526, 12.933], [3.288, 4.236, 12.458], [1.675, 1.475, 10.927], [2.837, 2.958, 13.379], [9.034, 1.195, 9.807], [1.008, 10.443, 14.982], [4.376, 4.826, 8.339], [2.212, 6.688, 13.978], [4.438, 10.167, 13.186], [3.379, 5.867, 14.75], [0.669, 4.084, 9.65], [0.984, 4.418, 8.095], [3.104, 0.945, 10.418], [4.258, 2.246, 13.743], [9.368, 2.627, 7.589], [8.045, 10.118, 14.456], [7.318, 6.586, 5.434], [1.026, 5.926, 5.838], [5.529, 4.662, 5.979], [1.459, 9.654, 19.417], [3.85, 6.414, 21.846], [6.337, 1.168, 23.605], [3.85, 9.914, 21.848], [6.633, 2.959, 19.483], [6.38, 6.414, 21.648], [1.132, 6.41, 21.669], [5.15, 4.438, 20.026], [6.336, 4.666, 23.602], [3.538, 1.16, 23.666], [5.193, 1.175, 19.999], [8.777, 8.162, 23.668], [1.092, 4.661, 23.625], [6.337, 8.171, 23.598], [9.106, 2.907, 21.854], [10.409, 1.295, 19.987], [6.632, 9.954, 19.604], [2.534, 9.376, 15.906], [2.462, 1.022, 19.638], [2.409, 4.711, 19.76], [0.18, 8.194, 20.056], [6.379, 9.921, 21.644], [2.389, 6.411, 23.249], [0.372, 10.31, 17.83], [0.978, 6.363, 19.551], [0.179, 6.582, 16.267], [10.224, 1.159, 22.148], [9.328, 1.194, 18.228], [7.63, 9.912, 23.233], [1.371, 8.073, 16.773], [1.134, 9.912, 21.668], [5.304, 2.879, 17.931], [0.844, 6.049, 14.518], [2.388, 2.91, 23.248], [6.787, 7.873, 14.946], [10.221, 4.659, 22.151], [5.267, 8.249, 19.989], [7.63, 6.412, 23.235], [2.389, 9.911, 23.249], [9.106, 9.91, 21.852], [6.464, 7.836, 17.817], [0.239, 2.784, 17.835], [6.381, 2.91, 21.646], [1.385, 2.848, 19.576], [2.762, 2.869, 17.958], [7.75, 1.127, 19.555], [7.629, 2.908, 23.235], [3.537, 8.161, 23.665], [4.968, 4.664, 22.129], [3.936, 4.444, 18.492], [7.348, 6.901, 19.407], [1.134, 2.906, 21.666], [3.852, 2.913, 21.85], [6.534, 9.493, 16.234], [3.965, 1.138, 18.238], [9.411, 7.927, 15.329], [4.967, 8.165, 22.127], [4.969, 1.164, 22.128], [3.166, 9.628, 18.074], [1.093, 8.163, 23.626], [8.776, 4.658, 23.666], [8.012, 8.588, 19.988], [10.222, 8.162, 22.151], [7.588, 4.801, 19.388], [2.527, 7.633, 19.318], [2.943, 0.901, 16.344], [1.093, 1.163, 23.626], [8.779, 1.158, 23.667], [10.363, 4.48, 19.986], [9.107, 6.411, 21.856], [3.536, 4.663, 23.664], [8.249, 10.102, 17.152], [8.726, 5.918, 12.594], [1.223, 1.92, 16.069], [1.887, 8.841, 11.958], [6.786, 3.29, 15.916], [9.696, 9.938, 15.658], [4.318, 6.071, 17.488], [4.474, 8.438, 16.069], [5.605, 10.327, 17.855], [9.228, 6.582, 18.485], [9.288, 4.557, 18.161], [1.946, 3.184, 14.713], [5.076, 6.802, 14.82], [6.605, 1.166, 12.941], [4.298, 7.91, 18.246], [1.897, 2.027, 12.414], [9.007, 5.287, 16.013], [9.736, 1.463, 16.024], [0.812, 5.376, 17.706], [8.13, 6.361, 14.51], [5.669, 0.597, 15.319], [8.137, 2.919, 17.858]]}, "structure_after_r2SCAN": {"cell_angstrom": [10.5, 10.5, 29.0], "elements": "Si Si Si O O Si O Si O O O O O Si O Si O Si O O O Si O O Si O O O O O Si Si Si O Si Si O Si O O O O Si O Si O O O O O Si Si O O O Si Si O O O Si O O Si O O O O O O O O Hf O O O Hf O O O O O O O O O O O Hf Hf O O O O Hf O Hf Hf Hf Hf Hf O O O O Hf O Hf O Hf Hf O O O O Hf O O Hf O Hf Hf Hf O O Hf Hf O Hf Hf O O O O Hf O O O O O O O O O O Sn Na Na Sn O O O O Sn O Sn O Sn O O O O Sn O O", "tags": "100000100111101010100010000011111100110000011010001111111110111101101000122212212212222111111221112121211212122211211122211221112212212111221221111111111111111111111", "positions_angstrom": [[5.092, 8.898, 12.326], [4.351, 6.326, 8.915], [2.448, 8.462, 8.066], [2.838, 4.144, 6.226], [7.627, 9.33, 5.368], [5.653, 1.527, 7.815], [5.325, 0.57, 9.072], [7.677, 0.293, 6.062], [6.146, 0.677, 6.496], [2.367, 8.519, 13.947], [6.263, 5.071, 14.426], [3.967, 6.226, 10.476], [2.098, 6.592, 12.296], [7.079, 5.138, 6.168], [8.957, 10.303, 11.92], [1.261, 4.443, 6.476], [1.014, 2.465, 9.82], [0.442, 7.311, 6.416], [4.399, 9.163, 10.826], [1.574, 8.473, 6.682], [0.241, 3.421, 5.674], [9.214, 2.897, 5.991], [1.824, 4.821, 10.449], [8.537, 1.519, 5.332], [8.112, 7.9, 5.998], [5.745, 7.101, 8.756], [7.882, 7.853, 7.619], [10.353, 6.924, 7.867], [9.735, 4.43, 10.236], [0.756, 0.173, 10.938], [10.473, 7.773, 9.302], [9.699, 10.424, 10.514], [9.145, 5.794, 10.93], [10.315, 6.898, 10.644], [7.291, 6.694, 8.608], [4.309, 4.074, 6.904], [6.699, 9.131, 12.202], [7.61, 10.351, 12.778], [3.362, 9.729, 8.414], [4.557, 2.524, 7.217], [8.149, 4.062, 5.607], [8.451, 0.153, 7.48], [8.473, 1.536, 8.349], [9.587, 9.12, 9.555], [4.084, 10.321, 9.73], [7.405, 5.312, 7.76], [1.497, 8.325, 9.371], [3.285, 7.091, 7.98], [7.002, 2.208, 8.418], [9.685, 7.836, 5.564], [5.311, 0.991, 13.73], [2.882, 5.498, 11.431], [7.935, 6.438, 10.039], [4.775, 7.487, 12.961], [3.479, 4.352, 12.399], [1.726, 1.488, 10.873], [2.98, 3.057, 13.24], [9.058, 1.2, 9.793], [1.108, 10.695, 14.736], [4.376, 4.826, 8.339], [2.034, 6.933, 13.904], [4.488, 10.176, 13.182], [3.116, 6.069, 14.734], [0.708, 4.04, 9.629], [0.984, 4.418, 8.095], [3.153, 0.948, 10.382], [4.338, 2.261, 13.607], [9.368, 2.627, 7.589], [8.108, 10.213, 14.312], [7.318, 6.586, 5.434], [1.026, 5.926, 5.838], [5.529, 4.662, 5.979], [1.52, 10.164, 19.087], [4.221, 6.629, 21.502], [6.708, 1.383, 23.261], [4.221, 10.128, 21.504], [6.922, 3.214, 19.199], [6.751, 6.629, 21.305], [1.504, 6.625, 21.326], [5.497, 4.765, 19.624], [6.708, 4.88, 23.259], [3.909, 1.375, 23.322], [5.525, 1.378, 19.623], [9.148, 8.377, 23.325], [1.463, 4.876, 23.282], [6.708, 8.385, 23.255], [9.478, 3.122, 21.51], [10.742, 1.347, 19.646], [7.029, 10.215, 19.232], [2.676, 9.538, 15.654], [2.798, 1.318, 19.329], [2.821, 4.801, 19.423], [0.748, 8.356, 19.615], [6.75, 10.136, 21.301], [2.76, 6.626, 22.905], [0.441, 10.58, 17.413], [1.604, 6.511, 19.213], [-0.082, 7.092, 16.243], [10.596, 1.374, 21.805], [9.494, 1.511, 17.973], [8.001, 10.127, 22.889], [1.42, 8.315, 16.508], [1.505, 10.127, 21.324], [5.642, 3.096, 17.602], [0.522, 6.664, 14.385], [2.76, 3.124, 22.905], [6.875, 7.651, 14.775], [10.593, 4.874, 21.807], [5.679, 8.422, 19.654], [8.001, 6.627, 22.892], [2.76, 10.126, 22.906], [9.478, 10.125, 21.508], [6.763, 7.941, 17.476], [0.56, 2.966, 17.549], [6.753, 3.125, 21.302], [1.782, 3.108, 19.213], [3.146, 3.098, 17.603], [8.081, 1.447, 19.427], [8.001, 3.123, 22.891], [3.908, 8.376, 23.321], [5.339, 4.878, 21.786], [4.332, 4.693, 18.034], [7.545, 7.097, 19.21], [1.505, 3.12, 21.323], [4.224, 3.127, 21.506], [6.907, 9.441, 15.958], [4.246, 1.292, 17.909], [9.1, 8.499, 15.693], [5.338, 8.38, 21.783], [5.341, 1.378, 21.785], [3.234, 9.765, 17.921], [1.464, 8.378, 23.282], [9.147, 4.873, 23.323], [8.342, 8.787, 19.636], [10.594, 8.376, 21.807], [7.991, 5.011, 19.302], [3.302, 7.16, 18.718], [3.083, 1.048, 16.108], [1.465, 1.378, 23.282], [9.151, 1.373, 23.324], [10.75, 4.689, 19.67], [9.478, 6.626, 21.513], [3.907, 4.878, 23.32], [8.223, 10.575, 17.12], [8.692, 5.662, 12.456], [1.351, 2.08, 15.803], [1.966, 8.824, 11.744], [7.077, 3.06, 15.663], [9.816, 10.287, 15.526], [4.924, 6.184, 16.834], [4.61, 8.606, 15.779], [5.719, 10.244, 17.605], [9.207, 6.822, 17.97], [9.555, 4.83, 17.984], [2.074, 3.38, 14.534], [5.001, 6.659, 14.884], [6.633, 1.165, 12.732], [4.734, 8.167, 17.83], [1.977, 2.172, 12.295], [9.058, 5.379, 15.752], [9.794, 1.794, 15.733], [0.896, 5.71, 17.413], [7.97, 6.048, 14.26], [5.85, 0.671, 15.203], [8.412, 3.236, 17.628]]}, "run_times": ["melt and quench of 2 cells with the learned potential PET-MAD, 64 runs (165 atoms): 2,116 to 9,102 s each on 4 vCPUs (AMD EPYC, Intel Xeon).", "r²SCAN relaxation, 128 runs (165 atoms): 138 to 1,027 s each on 16 vCPUs (AMD EPYC, Intel Xeon).", "HSE06 single point, 4 runs (165 atoms): 750 to 912 s each on 16 vCPUs (Intel Xeon)."]}